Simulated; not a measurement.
{"formula": "Ag3Zn6Al", "space_group": "P2_1/m", "property": "plasma frequency and Fermi velocity", "method": {"name": "r²SCAN", "program": "The DFT code and BoltzTraP2 26.3.1", "known_error": "In our tests on 28 metals, its plasma frequencies missed the measured ones by 13% in the median and were mostly too high, most of all in the magnets Fe and FeSn, at 1.7 and 2.6 times the measured."}, "notes": ["BoltzTraP2 interpolated the bands from 10537 irreducible k-points. The sums over the Fermi surface are at 300 K, without spin–orbit coupling. The plasma frequency is Drude's, unscreened. All electrons are taken to have one mean free path λ, which isn't calculated. Correlations that make electrons heavier are left out."], "structure": {"cell": {"a": 7.325, "b": 4.564, "c": 9.596, "beta": 109.34}, "sites": [["Ag", "2e", 0.0851, 0.25, 0.2311], ["Ag", "2e", 0.3014, 0.25, 0.0293], ["Ag", "2e", 0.692, 0.25, 0.626], ["Zn", "2e", 0.1048, 0.25, 0.7316], ["Zn", "2e", 0.2966, 0.25, 0.5359], ["Zn", "2e", 0.4949, 0.25, 0.3283], ["Zn", "2e", 0.4996, 0.25, 0.8289], ["Zn", "2e", 0.6939, 0.25, 0.1326], ["Zn", "2e", 0.8974, 0.25, 0.9306], ["Al", "2e", 0.8941, 0.25, 0.4309]], "relaxed_in": "r²SCAN", "starting_structure": "a calculated one from the Alexandria database"}, "values": {"plasma_frequency_eV": 6.59, "rms_fermi_velocity_1e5_m_per_s": 10.4, "resistivity_times_mean_free_path_1e-16_ohm_m2": 12.4, "lowest_plasma_frequency_eV": 6.46, "highest_plasma_frequency_eV": 6.75, "resistivity_times_mean_free_path_along_best_axis_1e-16_ohm_m2": 12.2, "resistivity_times_mean_free_path_along_worst_axis_1e-16_ohm_m2": 12.8}, "ground_state": {"method": "r²SCAN", "program": "dft", "energy_above_hull_meV_per_atom": 18, "magnetic_order": "none"}, "notes_on_the_results": {"notes": ["The plasma frequency is 6.75 eV at 9° from c, 6.56 along b and 6.46 at 9° from the normal to the bc plane, with a root mean square of 6.59. On their own k-mesh, these sums have 0.23 states per eV and atom at the Fermi level.", "The resistivity times λ is 12.2 × 10⁻¹⁶ Ω m² along b, 12.3 at 3° from the normal to the ab plane and 12.8 at 3° from a, with a harmonic mean of 12.4."]}, "run_times": {"this_property": ["r²SCAN single point with band energies, 27 runs (20 atoms, 144 k-points): from 19 s (bands at 75 k-points) to 3.5 min (bands at 878 k-points) on 16 vCPUs, summing to 28 min.", "BoltzTraP2, band interpolation and Boltzmann transport, 4 runs (20 atoms, 7 bands): from 9 s (75 irreducible k-points) to 19 s (1,376 irreducible k-points) on 4 vCPUs (AMD EPYC), summing to 64 s.", "BoltzTraP2, band interpolation and Boltzmann transport, 2 runs (20 atoms, 7 bands): 50 s (3,861 irreducible k-points) and 5.0 min (10,537 irreducible k-points) on 32 vCPUs.", "Together these used 11 vCPU-hours."]}}